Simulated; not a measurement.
{"formula": "ZnAsF5", "space_group": "C2/c", "property": "phonon spectrum", "method": {"name": "harmonic phonons by finite displacements in r²SCAN", "program": "The DFT code for the forces and phonopy 4.13 for the dynamical matrices, with our own scripts for the force constants, their interpolation and the sums", "known_error": "In our tests of r²SCAN on insulators without moments, the highest optical frequency at Γ, without any longitudinal shift, was typically 1.3% from the measured one (91 crystals) and the entropy at 298 K 1.2% (62), with nine in ten within about 6 and 4%, but one soft polar mode was 30% too low. Those tests had phonopy's usual interpolation, and not this one, which hasn't been tested against measurement. It's least sure for the softest sound waves, which it can make too stiff or too soft, and so for the displacements, above all in layers, chains or molecules."}, "notes": ["The force constants are from frozen waves at 6 distinct wavevectors, on a superlattice that is at least 10 Å across.", "The LO–TO splitting is from Born charges and ε∞ found by perturbation theory with r²SCAN.", "The optical frequencies at Γ are without the shift of the longitudinal modes.", "The sums over the modes are given whether or not the crystal survives to each temperature, and leave out anharmonicity and thermal expansion.", "An instability between the calculated wavevectors could be missed, as could a weak one to a uniform strain.", "The Debye temperature is that of a Debye spectrum with the same mean frequency, and can lie far from the usual one, which rests on the sound waves.", "Wavevectors q are in the reciprocal axes of the conventional cell.", "The remaining notes are on the crystal's structure and ground state.", "The gap of a halide in r²SCAN is typically 25 to 35% too narrow, by our tests."], "caution": "The crystal's structure or ground state is in some doubt; see the notes after the results.", "structure": {"cell": {"a": 7.144, "b": 7.391, "c": 7.218, "beta": 102.6}, "sites": [["Zn", "4a", 0, 0, 0], ["As", "4e", 0, 0.441, 0.25], ["F", "4e", 0, 0.9152, 0.25], ["F", "8f", 0.1027, 0.2704, 0.1307], ["F", "8f", 0.2216, 0.4242, 0.4632]], "relaxed_in": "r²SCAN", "starting_structure": "a calculated one from the Alexandria database"}, "values": {"has_imaginary_modes": false, "highest_frequency_cm-1": 661, "optical_frequencies_at_gamma_cm-1": [48, 68, 87, 96, 101, 103, 111, 118, 128, 143, 150, 153, 158, 164, 179, 197, 199, 203, 224, 237, 251, 260, 267, 293, 299, 314, 328, 330, 354, 358, 366, 422, 433, 496, 538, 546, 597, 615, 619], "highest_longitudinal_frequency_at_gamma_cm-1": 661, "frequencies_at_zone_boundary_cm-1": {"q = (1/2, 1/2, 0)": [32, 44, 61, 66, 76, 81, 90, 99, 107, 118, 123, 124, 139, 149, 163, 173, 175, 181, 186, 212, 215, 231, 246, 252, 252, 279, 296, 309, 311, 337, 342, 357, 376, 382, 414, 439, 502, 544, 559, 577, 625, 643], "q = (0, 0, 1/2)": [41, 41, 59, 59, 77, 77, 98, 98, 117, 117, 128, 128, 139, 139, 159, 159, 178, 178, 210, 210, 220, 220, 253, 253, 282, 282, 294, 294, 320, 320, 346, 346, 365, 365, 431, 431, 523, 523, 608, 608, 620, 620], "q = (1/2, 1/2, 1/2)": [42, 56, 57, 62, 84, 88, 94, 95, 107, 116, 129, 140, 141, 150, 154, 159, 165, 183, 188, 197, 214, 246, 250, 261, 269, 277, 295, 299, 306, 315, 338, 347, 347, 376, 421, 433, 530, 537, 557, 575, 632, 641], "q = (1, 0, 0)": [42, 59, 60, 64, 69, 80, 90, 114, 122, 124, 125, 136, 144, 146, 147, 154, 162, 167, 196, 199, 202, 219, 220, 251, 261, 263, 286, 293, 321, 340, 341, 349, 362, 383, 424, 466, 503, 544, 560, 572, 631, 632], "q = (1, 0, 1/2)": [60, 60, 70, 70, 76, 76, 112, 112, 123, 123, 135, 135, 138, 138, 150, 150, 168, 168, 196, 196, 233, 233, 248, 248, 269, 269, 285, 285, 307, 307, 348, 348, 371, 371, 422, 422, 531, 531, 573, 573, 632, 632]}, "dispersion_cm-1": {"(ζ, 0, 0)": {"ζ = 0": [0, 0, 0, 49, 68, 87, 96, 102, 103, 111, 118, 143, 144, 150, 158, 164, 179, 195, 199, 203, 224, 227, 237, 251, 267, 267, 293, 299, 328, 330, 336, 358, 366, 422, 433, 468, 496, 545, 575, 597, 615, 619], "ζ = 1/2*": [25, 37, 39, 65, 80, 87, 95, 99, 108, 117, 122, 132, 136, 143, 167, 167, 174, 182, 194, 208, 216, 232, 241, 246, 256, 280, 296, 304, 329, 335, 343, 356, 366, 388, 394, 476, 503, 545, 567, 583, 624, 626], "ζ = 1": [42, 59, 60, 64, 69, 80, 90, 114, 122, 124, 125, 136, 144, 146, 147, 154, 162, 167, 196, 199, 202, 219, 220, 251, 261, 263, 286, 293, 321, 340, 341, 349, 362, 383, 424, 466, 503, 544, 560, 572, 631, 632]}, "(0, ζ, 0)": {"ζ = 0": [0, 0, 0, 48, 68, 87, 96, 101, 103, 111, 128, 143, 143, 153, 158, 164, 179, 194, 197, 199, 203, 224, 239, 251, 260, 267, 293, 299, 314, 330, 347, 354, 358, 373, 422, 440, 496, 538, 546, 597, 619, 661], "ζ = 1/2*": [30, 46, 62, 62, 72, 86, 88, 97, 101, 116, 131, 138, 142, 152, 152, 163, 172, 181, 196, 200, 205, 226, 229, 253, 256, 269, 289, 295, 315, 338, 346, 349, 368, 370, 422, 449, 501, 543, 552, 582, 621, 652], "ζ = 1": [42, 59, 60, 64, 69, 80, 90, 114, 122, 124, 125, 136, 144, 146, 147, 154, 162, 167, 196, 199, 202, 219, 220, 251, 261, 263, 286, 293, 321, 340, 341, 349, 362, 383, 424, 466, 503, 544, 560, 572, 631, 632]}, "(0, 0, ζ)": {"ζ = 0": [0, 0, 0, 56, 68, 87, 97, 101, 103, 111, 118, 134, 143, 150, 158, 164, 179, 197, 199, 203, 207, 224, 237, 251, 261, 267, 293, 299, 328, 330, 352, 358, 366, 400, 422, 433, 496, 545, 597, 615, 619, 620], "ζ = 1/4*": [24, 31, 48, 55, 71, 83, 97, 103, 105, 118, 119, 134, 139, 144, 160, 163, 174, 192, 203, 209, 211, 218, 249, 256, 260, 276, 293, 300, 324, 328, 351, 352, 359, 385, 427, 432, 505, 538, 601, 614, 616, 622], "ζ = 1/2": [41, 41, 59, 59, 77, 77, 98, 98, 117, 117, 128, 128, 139, 139, 159, 159, 178, 178, 210, 210, 220, 220, 253, 253, 282, 282, 294, 294, 320, 320, 346, 346, 365, 365, 431, 431, 523, 523, 608, 608, 620, 620]}}, "density_of_states": {"bin_width_cm-1": 40, "percent_of_modes": [2, 10, 11, 13, 10, 7, 8, 8, 8, 4, 3, 1, 2, 4, 4, 4, 1]}, "mean_frequency_cm-1": 259, "mean_frequency_by_element_cm-1": {"Zn": 175, "As": 215, "F": 285}, "debye_temperature_of_the_mean_frequency_K": 497, "widest_gap_cm-1": 0, "zero_point_energy_meV_per_atom": 48.2, "vibrational_free_energy_meV_per_atom": {"50 K": 48, "100 K": 45, "200 K": 30, "298 K": 6, "600 K": -107, "1000 K": -314}, "vibrational_entropy_J_per_K_mol_atoms": {"50 K": 3.1, "100 K": 8.9, "200 K": 19.4, "298 K": 27.3, "600 K": 43.3, "1000 K": 55.7}, "isochoric_heat_capacity_J_per_K_mol_atoms": {"50 K": 5.4, "100 K": 11.6, "200 K": 18.4, "298 K": 21.3, "600 K": 23.9, "1000 K": 24.5}, "isochoric_specific_heat_at_298_K_J_per_g_K": 0.633, "mean_on_site_force_constant_N_per_m": {"Zn": 179, "As": 355, "F": 120}, "rms_displacement_along_one_axis_at_298_K_Å": {"Zn": 0.127, "As": 0.125, "F": 0.144}, "rms_displacement_along_one_axis_at_0_K_Å": {"Zn": 0.049, "As": 0.046, "F": 0.069}, "rms_displacement_by_axis_at_298_K_Å": {"Zn": {"a": 0.134, "b": 0.145, "c": 0.1}, "As": {"a": 0.151, "b": 0.107, "c": 0.116}, "F": {"a": 0.147, "b": 0.149, "c": 0.138}}}, "ground_state": {"method": "r²SCAN", "program": "dft", "energy_above_hull_meV_per_atom": 96, "magnetic_order": "none"}, "notes_on_the_results": {"notes": ["For the interpolation, each force constant, apart from the dipoles' part, which is summed by Ewald's method, is shared among its pair's periodic images, with weights that fall as the seventh power of their distance, and the shares are then adjusted to meet Born and Huang's conditions of rotational invariance and zero stress. That leaves the modes at the superlattice's own wavevectors as they were calculated.", "The zone's boundary is listed only where a wave doubles the cell. The softest mode there has 44% of its kinetic energy on As, 29% on F and 27% on Zn.", "The spectrum has no gap wider than 6 cm⁻¹.", "The dispersion's lines are in the reciprocal axes of the conventional cell, and run from Γ up to the wave that doubles the primitive cell. A point with * is interpolated, which is least sure for the lowest branches, and can make a real mode imaginary, or an imaginary one real. At ζ = 0 the longitudinal modes have their shift for that direction.", "The remaining notes are on the crystal's structure and ground state.", "The crystal's relaxation moved far from the starting structure."]}, "run_times": {"this_property": ["r²SCAN single point, 27 runs (14 atoms, 64 k-points): 14 to 27 s each on 4 vCPUs (Intel Xeon), summing to 9.0 min.", "r²SCAN single point, 80 runs (28 atoms, 32 k-points): 5 to 39 s each on 16 vCPUs, summing to 15 min.", "r²SCAN DFPT permittivity and Born charges with their ground state (14 atoms, 50 k-points, further k-points of its own for the field's response): 5 s on 16 vCPUs (AMD EPYC).", "phonopy, phonon spectrum and thermal properties from given force constants (14 atoms): 4 s on 4 vCPUs (AMD EPYC).", "phonopy, phonon spectrum and thermal properties from given force constants (14 atoms): 14 s on 1 vCPU (Intel Xeon).", "phonopy, phonon density of states from given force constants (14 atoms): 5 s on 1 vCPU (Intel Xeon).", "phonopy, phonon dispersion from given force constants (14 atoms): 1 s on 1 vCPU (Intel Xeon).", "Together these used 4.7 vCPU-hours."]}}